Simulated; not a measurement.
{"formula": "RhPt9Sn2", "space_group": "P4/mmm", "property": "Bader charges", "method": {"name": "r²SCAN, with Bader's analysis of the density", "program": "our DFT code", "known_error": "In our tests on over 100 crystals, our DFT code's and VASP's mean charges of an element differed by 0.01 e in the median, and by about 0.3 e at most, in perchlorates, where our DFT code's match a calculation with all the electrons."}, "notes": ["Sites are numbered by element in the order of the structure's list, and are given only where an element's atoms differ by 0.05 e or more.", "A Bader charge is not an oxidation state: in a salt it's usually smaller, and in an alloy it also counts how the atoms share the space.", "Our own script averages the atoms' charges, and gives any maximum of the density on a bond between two like atoms of a non-metal or metalloid to those atoms.", "Electrons between the atoms, as in an electride, count as an atom's unless the density has a maximum there.", "The values leave out spin–orbit coupling.", "The remaining notes are on the crystal's structure and ground state.", "The magnetic orders were compared without spin–orbit coupling, which is strong on Rh, and can change which is lowest.", "r²SCAN can give a metal moments that are too large, or that the real one lacks, and can choose the wrong order."], "caution": "The crystal's structure or ground state is in some doubt; see the notes after the results.", "values": {"mean_charges_e": {"Rh": 0.35, "Pt": -0.31, "Sn": 1.24}, "charges_of_unlike_sites_e": {"Pt1": -0.11, "Pt2": -0.39, "Pt3": -0.43, "Pt4": -0.27}, "mean_basin_volumes_Å3": {"Rh": 13.6, "Pt": 16.7, "Sn": 13.4}}, "structure": {"cell": {"a": 3.985, "c": 12.022}, "sites": [["Rh", "1a", 0, 0, 0], ["Pt", "1c", 0.5, 0.5, 0], ["Pt", "2e", 0, 0.5, 0.5], ["Pt", "2h", 0.5, 0.5, 0.3314], ["Pt", "4i", 0, 0.5, 0.161], ["Sn", "2g", 0, 0, 0.3284]], "relaxed_in": "r²SCAN", "starting_structure": "a calculated one from the Alexandria database"}, "ground_state": {"method": "r²SCAN", "program": "our DFT code", "energy_above_hull_meV_per_atom": 46, "magnetic_order": "ferromagnetic", "kind_of_order_is_decided_in_this_method": false}, "notes_on_the_results": {"notes": ["The remaining notes are on the crystal's structure and ground state.", "The magnetic order is undecided, since the lowest states are too close to rank with confidence."]}, "run_times": {"this_property": ["Our DFT code, r²SCAN single point with Bader charges (12 atoms, 512 k-points, spin-polarised): 23 s on 16 vCPUs (AMD EPYC)."]}}